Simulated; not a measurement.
{"formula": "Cs2TlBiF6", "space_group": "Fm-3m", "property": "lattice thermal conductivity", "of": {"temperature_K": 300}, "method": {"name": "harmonic phonons by finite displacements in r²SCAN", "program": "Our DFT code for the forces and phonopy 4.13 for the interpolation, with our own scripts for the force constants and sums", "known_error": "In our tests of r²SCAN, 11 of 136 crystals with a measured structure had an imaginary mode, and in 7 crystals whose lowest mode was at 20i to 73i cm⁻¹, VASP's lay within 9 cm⁻¹ of it."}, "notes": ["The vibrations are calculated without spin–orbit coupling, which can shift them with such heavy atoms.", "The remaining notes are on the crystal's structure and ground state.", "A real form can lie above another if it is made at high pressure or temperature. DFT can also misrank two forms, as r²SCAN puts rutile above anatase, and hcp Co above bcc.", "Without spin–orbit coupling, the gap in r²SCAN of a compound of Pb, Bi or Po can be far wider than the real one, as it is in PbTe and Bi₂Te₃.", "With spin–orbit coupling a gap in r²SCAN is usually too narrow, so it needn't be nearer the real one than the gap without."], "caution": "Some of these results are doubtful; see the notes after them.", "structure": {"cell": {"a": 9.79}, "sites": [["Cs", "8c", 0.25, 0.25, 0.25], ["Tl", "4a", 0, 0, 0], ["Bi", "4b", 0.5, 0.5, 0.5], ["F", "24e", 0.2698, 0, 0]], "relaxed_in": "r²SCAN", "starting_structure": "a measured one from the Crystallography Open Database"}, "values": {"conductivity_W_per_m_K": null}, "ground_state": {"method": "r²SCAN", "program": "our DFT code", "energy_above_hull_meV_per_atom": 26, "magnetic_order": "none"}, "notes_on_the_results": {"notes": ["No conductivity was calculated, since the Boltzmann equation needs every phonon to be real.", "There are imaginary modes at 8 of the 8 wavevectors that were calculated. The lowest calculated mode is 71i cm⁻¹ at Γ. It has 100% of its kinetic energy on F. F moves furthest. So the crystal would distort at 0 K, unless zero-point motion prevents it. Heat can make such a structure stable, which harmonic phonons can't show.", "The remaining notes are on the crystal's structure and ground state.", "Another structure of this formula, one from Alexandria in space group P2_1/c, lies 14 meV per atom below the crystal."]}, "run_times": {"this_property": ["Our DFT code, r²SCAN single point, 5 runs (10 atoms, 4×4×4 k-mesh): 8 to 26 s each on 4 vCPUs (AMD EPYC), summing to 1.7 min.", "Our DFT code, r²SCAN single point, 33 runs: from 8 s (20 atoms, 32 k-points) to 37 s (40 atoms, 16 k-points) on 16 vCPUs, summing to 13 min.", "Our DFT code, r²SCAN DFPT permittivity and Born charges with their ground state (10 atoms, 4×4×4 k-mesh, further k-points of its own for the field's response): 39 s on 4 vCPUs (AMD EPYC).", "phonopy, phonon spectrum and thermal properties from given force constants (10 atoms): 2 s on 4 vCPUs (AMD EPYC).", "phonopy, phonon density of states from given force constants (10 atoms): 3 s on 4 vCPUs (AMD EPYC).", "Together these used 3.6 vCPU-hours."]}}